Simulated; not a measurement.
{"formula": "Ac2CdTcO6", "space_group": "C2/m", "property": "relaxed structure and formation energy", "method": {"name": "r²SCAN", "program": "dft", "known_error": "On oxides and halides in our tests, it missed measured formation enthalpies by 0.07 eV per atom and volumes by 1% on average."}, "notes": ["A learned potential took the relaxation's first steps, and DFT finished it. No distortion of lower symmetry was looked for, except any that an order of spins or orbitals brings, so the crystal may be unstable against one.", "The values with spin–orbit coupling rest on a further run, with no atom moved and the spins started along c. All the others leave it out.", "The hull is built from a list of measured and predicted phases of these elements, in the same method. Most of those were relaxed by a learned potential and then loosely by DFT, which in a few left the potential's cell as it was.", "In our tests the cohesive energies of 22 transition metals missed by 0.4 eV per atom on average, and a compound carries its elements' errors in proportion.", "The density takes Tc's mass number as 98.", "A label such as O1 counts that element's sites, in the structure's order.", "The formation energy is relative to hcp Cd, fcc Ac, hcp Tc and O₂ molecules.", "Our list of phases has no other structure of this formula, so none was compared.", "Technetium and actinium have no stable isotopes, so this crystal is radioactive.", "Its gap is called direct or indirect in the zone of the magnetic cell, which is twice as large as the crystal's primitive cell and folds its bands.", "r²SCAN can choose the wrong magnetic order, or give one to a crystal that really has none."], "caution": "Some of these results are doubtful; see the notes after them.", "structure": {"cell": {"a": 10.115, "b": 5.796, "c": 5.943, "beta": 124.59}, "sites": [["Cd", "2a", 0, 0, 0], ["Ac", "4i", 0.2479, 0, 0.7349], ["Tc", "2d", 0, 0.5, 0.5], ["O", "4i", 0.2683, 0, 0.1706], ["O", "8j", 0.0585, 0.2596, 0.3254]], "relaxed_in": "r²SCAN", "before_relaxation": {"source": "a calculated one from the Alexandria database", "space_group": "C2/m", "cell": {"a": 10.206, "b": 5.848, "c": 5.986, "beta": 124.13}, "sites": [["Cd", "2a", 0, 0, 0], ["Ac", "4i", 0.2474, 0, 0.7311], ["Tc", "2d", 0, 0.5, 0.5], ["O", "4i", 0.2708, 0, 0.166], ["O", "8j", 0.0639, 0.2595, 0.3312]]}}, "values": {"formation_energy_eV_per_atom": -2.652, "energy_above_hull_meV_per_atom": 0, "cohesive_energy_eV_per_atom": 5.79, "band_gap_eV": 2.06, "gap_is_direct": false, "least_direct_gap_eV": 2.13, "density_g_per_cm3": 8.81, "volume_Å3_per_atom": 14.34, "magnetic_order": "antiferromagnetic", "kind_of_order_is_decided_in_this_method": true, "net_moment_μB_per_formula_unit": 0.0, "formation_energy_with_spin_orbit_eV_per_atom": -2.647, "band_gap_with_spin_orbit_eV": 2.03, "dimensions_of_bonding": 3, "is_polar": false, "nearest_neighbours_Å": {"Tc–O": 2.02, "Cd–O": 2.25, "Ac–O": 2.48}, "neighbours": {"Cd": "6 O (4 at 2.25 and 2 at 2.30 Å) [CdO₆ octahedron, angles 84 to 96°]", "Ac": "7 O (5 at 2.48 to 2.59 and 2 at 2.97 Å) [2 more O at 3.28 Å]", "Tc": "6 O (4 at 2.02 and 2 at 2.03 Å) [TcO₆ octahedron]", "O1": "1 Tc at 2.03 Å, 1 Cd at 2.30 Å and 3 Ac (1 at 2.48 and 2 at 2.97 Å)", "O2": "1 Tc at 2.02 Å, 1 Cd at 2.25 Å (Tc–O–Cd 153°) and 2 Ac at 2.56 and 2.59 Å"}, "shortest_distances_of_other_pairs_Å": {"Ac–Tc": 3.53, "Cd–Ac": 3.58}, "lowest_mixture_of_other_formulas": [{"formula": "Ac2TcO5", "space_group": "I4/m", "share_of_atoms": 0.8, "formation_energy_eV_per_atom": -2.995, "structure_is_by_analogy": true}, {"formula": "CdO", "space_group": "Fm-3m", "share_of_atoms": 0.2, "formation_energy_eV_per_atom": -1.257, "structure_is_from": "the Materials Project"}], "energy_above_that_mixture_meV_per_atom": -5}, "notes_on_the_results": {"notes": ["Through its 6 O, Cd shares edges with 6 Ac, and corners with 2 Ac and 6 Tc. Through its 7 O, Ac shares edges with 3 Cd, 4 Ac and 3 Tc, and corners with 1 Cd, 2 Ac and 1 Tc. Through its 6 O, Tc shares edges with 6 Ac, and corners with 6 Cd and 2 Ac.", "Without a U, the gap in r²SCAN of a compound with moments on an open d shell can be several times too narrow."]}, "run_times": {"relaxation_and_ground_state": ["The learned potential PET-MAD, first guess at the structure, which DFT may not use (10 atoms): 14 s on 4 vCPUs (AMD EPYC).", "r²SCAN single point, 10 runs: from 10 s (10 atoms, 48 k-points, light settings) to 47 s (20 atoms, 24 k-points, spin-polarised, light settings) on 4 vCPUs (Intel Xeon), summing to 5.5 min.", "r²SCAN single point, 3 runs (spin-polarised): from 23 s (10 atoms, 300 k-points) to 65 s (20 atoms, 150 k-points) on 16 vCPUs (Intel Xeon), summing to 2.0 min.", "r²SCAN relaxation (10 atoms, 4×4×4 k-mesh, spin-polarised, 7 steps): 73 s on 16 vCPUs (Intel Xeon).", "r²SCAN single point with band energies, 3 runs (20 atoms, spin-polarised): from 33 s (150 k-points, bands at 130 k-points) to 56 s (150 k-points, bands at 23 k-points) on 16 vCPUs, summing to 2.4 min.", "r²SCAN+SOC single point with band energies (20 atoms, 24 k-points, bands at 11 k-points): 2.7 min on 16 vCPUs (Intel Xeon).", "Together these used 2.6 vCPU-hours."]}}